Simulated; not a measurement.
{"formula": "GaSb", "crystal": "GaSb", "space_group": "F-43m", "property": "how much a point defect lowers the lattice thermal conductivity", "of": {"defect": "Na on Ga's site", "site": "4a (0, 0, 0)", "charge": -2, "unpaired_electrons": 0, "guest's_distance_from_that_site_in_r²SCAN_Å": 2.3, "masses_amu": {"Na": 23.0, "Ga": 69.7}, "1e20_per_cm3_as_percent_of_the_atoms": 0.29}, "series": ["Defects on Ga's site in GaSb, at a charge of −2, as scatterers of heat", "Na on Ga's site in GaSb, at each charge, as a scatterer of heat", "Na on Ga's site in different crystals, at a charge of −2, as a scatterer of heat"], "method": {"programs": "VASP 6.6.1 for the forces, phono3py 4.13 for three-phonon scattering and the Boltzmann equation, FourPhonon 1.3 for four-phonon scattering, and our own scripts for the sum over the three lowest branches, isotope scattering (by Tamura's formula), relaxations, force constants and T-matrix", "steps": ["The defect's spin and starting structure were taken from a separate search of ours in VASP, among several structures.", "It was relaxed in r²SCAN in supercells of 64 and 216 sites, and from r²SCAN's structure in HSE06 and in PBEsol in 64, each at that method's own lattice constants, in a uniform background charge. Since one k-point can distort a defect in the small supercell, r²SCAN relaxed it there with 4 symmetric ones, and the force that one alone then leaves was taken out of the other two methods' relaxations. Its distances and stretching constants are given for the large supercell in r²SCAN, and for the small one in the other two.", "In each of those, force constants were calculated for the guest and its first neighbours, and for any far-moved or spin-bearing atoms and their neighbours, by moves of ±0.02 Å, with symmetry used for equivalent atoms. In r²SCAN's small supercell that was done for the nearest 20 atoms, out to about the second neighbours, and every method takes the outer ones' part from there. HSE06 and PBEsol take the change from the small supercell to the large one from r²SCAN. Further out, to about 12 Å, the change in the force constants comes from the defect's strain and the pure crystal's third-order constants.", "Each phonon's rate of scattering is the T-matrix's, which holds to all orders for one defect in an endless crystal (after Mingo and others, 2010). It's averaged over the defect's orientations, multiplied by the concentration, and added to the phonon's other rates. A rate that is given for a frequency is a weighted mean over the phonons within about 12% of it, each scaled to it as the fourth power (or within about 20% and as the square, for the pure crystal's). So near a sharp resonance it can be far from the rate at that very frequency. Mass and bonds interfere, so their separate parts don't add up to the whole. A resonance here is a frequency at which one scattering channel's phase shift rises through an odd multiple of π/2, where that channel scatters as strongly as it can. It may be sharp or very broad, and is counted only if the shift goes on by at least 0.1π before it falls back. The shifts are found with the crystal's spectrum smoothed over about 0.2% of its highest frequency, so a resonance that needs a sharper feature of that spectrum, such as a flat band's edge, isn't counted. In 200 tests on coarser grids of frequencies and wavevectors, 96% gave the same result within 3%. In the others the lowest resonance moved by up to 60%, or was found on only one grid.", "The pure crystal was relaxed in each method, at 0 K and with no thermal expansion. HSE06's was relaxed in r²SCAN with the hybrid's change in the forces and stress added, as found in a supercell of 64 atoms.", "Its harmonic force constants come from moving each atom by ±0.02 Å, in r²SCAN in a supercell of 216 atoms. HSE06's and PBEsol's are those, plus the method's own difference from r²SCAN in 64 atoms. Each supercell has one k-point, away from Γ, and a cutoff of 420 eV. The host's Ga has its d shell in the PAW core. The dipoles' long-range part has VASP's Born charges in PBEsol, and the electronic permittivity in r²SCAN from our DFT code. It's multiplied by 1.07 in HSE06 and 0.92 in PBEsol, as fitted to their distant force constants.", "Its third- and fourth-order constants were fitted to the forces in small, randomly shaken supercells, in r²SCAN and in PBEsol. HSE06 has no fit of its own. It takes r²SCAN's, with the third order multiplied by 1.07, the ratio of the two methods' cubic forces in one shaken supercell.", "The conductivity is the lattice's alone, with three-phonon, four-phonon and natural isotope scattering, and is a mean over directions unless one is named. Relaxation times were summed over a mesh of 29,791 wavevectors, except in the three lowest branches, which our own script summed over 6,000 distinct ones that crowd towards Γ. There the three- and four-phonon rates are interpolated, with the three-phonon ones near Γ calculated on meshes two and four times as fine. For longer waves than were calculated, both are taken to fall as the square of the frequency. What the full solution of the Boltzmann equation adds to the relaxation times' result was taken from a mesh of 9,261 wavevectors, and the tunnelling between branches was added."], "known_error": "This method missed our pass mark against measurements at 300 K. For 11 impurities that give few free carriers, r²SCAN's added thermal resistivity is typically off by a factor of 1.6, either way, where the mark was 1.5. The worst three are off by 2.5 to 3, and the conductivity itself typically by 22%. Of 21 pairs of their samples that differ clearly, 15 are in the right order. A twelfth impurity gave no result. It's much worse for dopants that give free carriers. For five in Si, 3C-SiC and GaN, the measured added resistivity is typically four times r²SCAN's, and can be far more, probably because the carriers' own scattering is left out. So these values aren't those of a crystal with that many free carriers. The change in the force constants is cut off beyond the nearest atoms, in every method alike. Against r²SCAN's own forces for a frozen sound wave, on ten dopants, that put the bonds' part of the scattering off by about 10% in the middle of the acoustic band, and by a typical factor of 1.5 (2.7 at worst) at the lowest frequencies tested, either way. Against published calculations of 12 defects, r²SCAN's added resistivity is within 40% for nine. For three shallow dopants it's about two to four times smaller than theirs, which we haven't explained."}, "results": {"r²SCAN": {"mean_conductivity_at_300_K_without_free_carriers_W_per_m_K": {"pure": 36.0, "1e17 per cm³": 35.8, "1e18 per cm³": 34.1, "1e19 per cm³": 25.6, "1e20 per cm³": 11.8, "1e21 per cm³": 4.27}, "defects_per_cm3_that_lower_it_by": {"a tenth": 2.2e+18, "half": 3.4e+19}, "with_1e20_defects_per_cm3": {"fall_at_300_K_percent": 67, "added_thermal_resistivity_at_300_K_m_K_per_kW": 57, "conductivity_at_300_K_with_part_of_the_scattering_W_per_m_K": {"the change of mass alone": 32.5, "the change of the bonds alone": 11.7}, "other_conductivities_W_per_m_K": {"at 200 K": {"pure": 58.8, "with_defects": 15.5}, "at 400 K": {"pure": 25.2, "with_defects": 9.77}, "at 600 K": {"pure": 15.2, "with_defects": 7.32}, "with boundaries that limit free paths to 20 nm, at 300 K": {"pure": 4.6, "with_defects": 2.77}, "with boundaries that limit free paths to 100 nm, at 300 K": {"pure": 11.0, "with_defects": 4.57}, "with boundaries that limit free paths to 1000 nm, at 300 K": {"pure": 23.4, "with_defects": 7.44}}, "below_which_half_of_the_heat_is_carried_by_relaxation_times_at_300_K": {"frequency_THz": {"pure": 1.2}, "free_path_nm": {"pure": 530}}, "mean_scattering_rates_of_phonons_at_300_K_per_ns": {"0.5 THz": {"by_their_mass_alone": 0.0083, "in_the_pure_crystal": 1.8}, "1 THz": {"by_their_mass_alone": 0.17, "in_the_pure_crystal": 2.5}, "1.5 THz": {"by_their_mass_alone": 2.2, "in_the_pure_crystal": 15}, "2 THz": {"by_their_mass_alone": 11, "in_the_pure_crystal": 44}, "3 THz": {"by_their_mass_alone": 1.7}}}, "lowest_resonance": {"frequency_THz": 1.4}, "the_guest's_neighbours": [{"to": "3 Sb", "distance_Å": 2.9, "stretching_constant_eV_per_Å2": 2.6}, {"to": "3 Ga", "distance_Å": 2.9, "stretching_constant_eV_per_Å2": 1.5}, {"to": "3 Sb", "distance_Å": 3.24, "stretching_constant_eV_per_Å2": 0.8}, {"to": "1 Sb", "distance_Å": 4.58, "stretching_constant_eV_per_Å2": 0.1}], "Ga's_neighbours_in_the_pure_crystal": [{"to": "4 Sb", "distance_Å": 2.66, "stretching_constant_eV_per_Å2": 5.1}], "principal_stiffnesses_against_moving_that_atom_alone_eV_per_Å2": {"Na": [2.7, 4.4, 4.4], "Ga in the pure crystal": [7.9, 7.9, 7.9]}}, "PBEsol": {"mean_conductivity_at_300_K_without_free_carriers_W_per_m_K": {"pure": 29.6, "1e17 per cm³": 29.3, "1e18 per cm³": 27.6, "1e19 per cm³": 20.2, "1e20 per cm³": 9.77, "1e21 per cm³": 3.63}, "defects_per_cm3_that_lower_it_by": {"a tenth": 1.6e+18, "half": 3.2e+19}, "with_1e20_defects_per_cm3": {"fall_at_300_K_percent": 67, "added_thermal_resistivity_at_300_K_m_K_per_kW": 69, "conductivity_at_300_K_with_part_of_the_scattering_W_per_m_K": {"the change of mass alone": 26.8, "the change of the bonds alone": 9.63}, "other_conductivities_W_per_m_K": {"at 200 K": {"pure": 49.8, "with_defects": 12.9}, "at 400 K": {"pure": 20.4, "with_defects": 7.94}, "at 600 K": {"pure": 11.8, "with_defects": 5.8}, "with boundaries that limit free paths to 20 nm, at 300 K": {"pure": 4.13, "with_defects": 2.45}, "with boundaries that limit free paths to 100 nm, at 300 K": {"pure": 9.46, "with_defects": 3.84}, "with boundaries that limit free paths to 1000 nm, at 300 K": {"pure": 19.6, "with_defects": 6.02}}, "below_which_half_of_the_heat_is_carried_by_relaxation_times_at_300_K": {"frequency_THz": {"pure": 1.2}, "free_path_nm": {"pure": 420}}, "mean_scattering_rates_of_phonons_at_300_K_per_ns": {"0.5 THz": {"by_their_mass_alone": 0.01, "in_the_pure_crystal": 1.9}, "1 THz": {"by_their_mass_alone": 0.23, "in_the_pure_crystal": 3.7}, "1.5 THz": {"by_their_mass_alone": 3.7, "in_the_pure_crystal": 24}, "2 THz": {"by_their_mass_alone": 10}, "3 THz": {"by_their_mass_alone": 1.6, "in_the_pure_crystal": 98}}}, "lowest_resonance": {"frequency_THz": 1.2}, "the_guest's_neighbours": [{"to": "3 Ga", "distance_Å": 2.89, "stretching_constant_eV_per_Å2": 1.5}, {"to": "3 Sb", "distance_Å": 2.9, "stretching_constant_eV_per_Å2": 2.4}, {"to": "3 Sb", "distance_Å": 3.19, "stretching_constant_eV_per_Å2": 0.9}, {"to": "1 Sb", "distance_Å": 4.5, "stretching_constant_eV_per_Å2": 0.1}], "Ga's_neighbours_in_the_pure_crystal": [{"to": "4 Sb", "distance_Å": 2.65, "stretching_constant_eV_per_Å2": 5.1}], "principal_stiffnesses_against_moving_that_atom_alone_eV_per_Å2": {"Na": [2.8, 4.2, 4.2], "Ga in the pure crystal": [7.7, 7.7, 7.7]}}}, "structure": {"host": {"cell_in_Å": {"r²SCAN": {"a": 6.136}, "PBEsol": {"a": 6.127}}, "sites_in_r²SCAN": [["Ga", "4a", 0.0, 0.0, 0.0], ["Sb", "4c", 0.25, 0.25, 0.25]], "starting_structure": "a calculated one from the Materials Project"}, "the_guest's_place_in_r²SCAN_as_fractions_of_the_cell": [0.783, 0.783, 0.783], "nearby_atoms_in_r²SCAN_in_Å_from_the_guest_with_x_along_a_and_y_in_the_plane_of_a_and_b": [["Na", 0.0, 0.0, 0.0], ["Sb", -0.11, 2.89, -0.11], ["Sb", 2.89, -0.11, -0.11], ["Ga", -1.74, -1.74, 1.53], ["Sb", -0.11, -0.11, 2.89], ["Ga", -1.74, 1.53, -1.74], ["Ga", 1.53, -1.74, -1.74], ["Sb", -3.23, -0.18, -0.18], ["Sb", -0.18, -3.23, -0.18], ["Sb", -0.18, -0.18, -3.23], ["Sb", 2.64, 2.64, 2.64]]}, "notes": {"on all the methods": ["These values are for this defect alone, spread at random, with no clusters or precipitates. The higher concentrations may be far more than the crystal can dissolve.", "A charged defect comes with free carriers or with other defects that balance its charge, and their own scattering is left out, as is any heat that carriers conduct. For a shallow dopant, the free carriers can scatter more than the dopant does.", "The charge's pull on the ions is included only within the supercell. In 16 tests in r²SCAN, carrying it on to 11 Å by Coulomb's law typically raised the added resistivity by about 10% (from −4 to +21%), so it's probably a little low here, unless other charges screen that pull. The rates at the lowest frequencies typically rose by half, and at most nearly threefold, while some others fell. In 56 more tests it moved the lowest resonance by over 10% in about a tenth, and at most by a factor of two.", "In r²SCAN the guest has moved 2.3 Å off the site of the Ga that it replaces, so it isn't a plain substitution, and is more like an interstitial beside a vacancy.", "Spin–orbit coupling is left out.", "In r²SCAN, the added resistivity at 1e20 per cm³ changes by 2.1% without the finest mesh of wavevectors, by relaxation times, and by 1.2% if the second neighbours' own force constants come from the strain alone.", "In the small supercell, one k-point leaves a force of up to 0.20 eV/Å in r²SCAN on the structure that was relaxed with several. So the defect feels its periodic images strongly there, and the other methods' differences from r²SCAN are less sure.", "The pure crystal's band gap closes, or nearly so, at Γ in PBEsol. The supercells' k-points avoid Γ, and have a gap.", "The pure crystal's own force constants and scattering rates were calculated once beforehand, in 258 core-hours, which the runs below leave out.", "VASP prints its BRMIX warning once in a charged cell's first, rough run, since that starts from neutral atoms' density. That one is harmless."], "on r²SCAN": ["Left free, it lost some of the symmetry of r²SCAN's structure in the small supercell, but gained only 3 meV by that. The single k-point lacks that symmetry too and is the likely cause, so it was relaxed again with the symmetry held, and that is the structure used."], "on PBEsol": ["Left free, it lost some of the symmetry of r²SCAN's structure in the small supercell, but gained only 1 meV by that. The single k-point lacks that symmetry too and is the likely cause, so it was relaxed again with the symmetry held, and that is the structure used."]}, "run_times": ["r²SCAN relaxation in VASP, 6 runs (64 to 216 atoms): 1,044 to 2,523 s each on 32 vCPUs (AMD EPYC, Intel Xeon).", "r²SCAN relaxation in VASP (64 atoms): 666 s on 16 vCPUs (AMD EPYC).", "r²SCAN force constants in VASP (64 atoms): 2,557 s on 16 vCPUs (AMD EPYC).", "the change in the force constants, and the supercell's stability, 4 runs: 1 to 3 s each on 4 vCPUs (AMD EPYC, Intel Xeon).", "r²SCAN force constants in VASP, 5 runs (216 atoms): 1,160 to 2,857 s each on 32 vCPUs (AMD EPYC, Intel Xeon).", "the T-matrix, and the Boltzmann equation in phono3py, 3 runs: 295 to 383 s each on 16 vCPUs (AMD EPYC).", "the scattering's phase shifts, for any resonances, 3 runs: 64 to 91 s each on 16 vCPUs (AMD EPYC).", "HSE06 relaxation in VASP (64 atoms): 1,033 s on 16 vCPUs (AMD EPYC).", "HSE06 force constants in VASP, 2 runs (64 atoms): 1,918 to 2,868 s each on 16 vCPUs (AMD EPYC).", "PBEsol relaxation in VASP, 2 runs (64 atoms): 140 to 145 s each on 16 vCPUs (AMD EPYC).", "PBEsol force constants in VASP (64 atoms): 671 s on 16 vCPUs (Intel Xeon)."]}